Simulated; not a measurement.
{"formula": "Nb3VS6", "space_group": "P6_322", "property": "phonon spectrum", "method": {"name": "harmonic phonons by finite displacements in r²SCAN", "program": "The DFT code for the forces and phonopy 4.13 for the interpolation, with our own scripts for the force constants and sums", "known_error": "In our tests on crystals that r²SCAN makes magnetic metals, the highest optical frequency at Γ, without any longitudinal shift, was typically 4% from the measured one and at worst 19% (12 crystals), but it gave a stable ferromagnet (hcp Co) a large imaginary mode in two programs."}, "notes": ["The force constants are from frozen waves at 4 distinct wavevectors, on a superlattice that is at least 11 Å across.", "The electrons are smeared by 0.15 eV, which weakens any anomaly that comes from the Fermi surface.", "The sums over the modes are given whether or not the crystal survives to each temperature, and leave out anharmonicity, thermal expansion, the electrons' part and the spins' part.", "The k-points can move a metal's low modes far: in our tests a denser mesh raised one by half in one metal, and made a large imaginary one real in another.", "An instability that the Fermi surface causes between the calculated wavevectors could be missed, as could a weak one to a uniform strain.", "The Debye temperature is that of a Debye spectrum with the same mean frequency, and can lie far from the usual one, which rests on the sound waves.", "The dispersion's lines are in the reciprocal axes of the conventional cell, and run from Γ up to the wave that doubles the primitive cell. A point with * is interpolated, which is least sure for the lowest branches, and can make a real mode imaginary.", "The remaining notes are on the crystal's structure and ground state.", "r²SCAN can give a metal moments that are too large, or that the real one lacks, and can choose the wrong order."], "caution": "Some of these results are doubtful; see the notes after them.", "values": {"has_imaginary_modes": false, "highest_frequency_cm-1": 420, "optical_frequencies_at_gamma_cm-1": [75, 75, 106, 170, 170, 180, 180, 186, 190, 190, 195, 197, 201, 201, 205, 205, 205, 215, 215, 247, 256, 272, 272, 282, 282, 301, 301, 304, 304, 320, 329, 331, 332, 332, 334, 334, 334, 337, 341, 346, 348, 352, 352, 356, 356, 369, 369, 370, 370, 382, 382, 384, 384, 401, 406, 414, 420], "frequencies_at_zone_boundary_cm-1": {"A": [50, 50, 50, 50, 72, 72, 172, 172, 184, 184, 192, 192, 195, 195, 200, 200, 200, 200, 202, 202, 208, 208, 257, 257, 278, 278, 279, 279, 300, 300, 305, 305, 323, 323, 330, 330, 334, 334, 337, 337, 339, 339, 348, 348, 353, 353, 355, 355, 370, 370, 370, 370, 380, 380, 386, 386, 403, 403, 418, 418], "L": [110, 110, 130, 130, 136, 136, 143, 143, 159, 159, 169, 169, 175, 175, 187, 187, 192, 192, 214, 214, 221, 221, 247, 247, 288, 288, 299, 299, 303, 303, 308, 308, 317, 317, 323, 323, 331, 331, 342, 342, 345, 345, 350, 350, 352, 352, 354, 354, 370, 370, 377, 377, 380, 380, 390, 390, 394, 394, 400, 400], "M": [111, 121, 122, 127, 131, 135, 146, 146, 154, 161, 167, 171, 174, 180, 180, 189, 190, 204, 207, 210, 217, 232, 241, 248, 288, 290, 295, 298, 302, 304, 308, 310, 316, 319, 322, 326, 330, 331, 340, 343, 345, 346, 349, 350, 350, 352, 352, 355, 370, 370, 374, 377, 381, 384, 386, 390, 393, 396, 397, 402]}, "dispersion_cm-1": {"(ζ, 0, 0)": {"ζ = 0": [0, 0, 0, 75, 75, 106, 170, 170, 180, 180, 186, 190, 190, 195, 197, 201, 201, 205, 205, 205, 215, 215, 247, 256, 272, 272, 282, 282, 301, 301, 304, 304, 320, 329, 331, 332, 332, 334, 334, 334, 337, 341, 346, 348, 352, 352, 356, 356, 369, 369, 370, 370, 382, 382, 384, 384, 401, 406, 414, 420], "ζ = 1/4*": [65, 69, 93, 101, 105, 116, 165, 170, 171, 172, 177, 177, 182, 182, 186, 194, 195, 198, 207, 214, 216, 224, 243, 250, 279, 286, 288, 295, 302, 307, 309, 313, 313, 318, 319, 324, 327, 333, 339, 342, 343, 345, 347, 349, 352, 352, 353, 357, 368, 369, 370, 372, 383, 384, 388, 389, 401, 403, 403, 408], "ζ = 1/2": [111, 121, 122, 127, 131, 135, 146, 146, 154, 161, 167, 171, 174, 180, 180, 189, 190, 204, 207, 210, 217, 232, 241, 248, 288, 290, 295, 298, 302, 304, 308, 310, 316, 319, 322, 326, 330, 331, 340, 343, 345, 346, 349, 350, 350, 352, 352, 355, 370, 370, 374, 377, 381, 384, 386, 390, 393, 396, 397, 402]}, "(ζ, ζ, 0)": {"ζ = 0": [0, 0, 0, 75, 75, 106, 170, 170, 180, 180, 186, 190, 190, 195, 197, 201, 201, 205, 205, 205, 215, 215, 247, 256, 272, 272, 282, 282, 301, 301, 304, 304, 320, 329, 331, 332, 332, 334, 334, 334, 337, 341, 346, 348, 352, 352, 356, 356, 369, 369, 370, 370, 382, 382, 384, 384, 401, 406, 414, 420], "ζ = 1/3*": [118, 128, 128, 135, 139, 139, 144, 145, 145, 150, 150, 173, 181, 186, 186, 186, 194, 194, 198, 216, 216, 235, 244, 244, 291, 291, 296, 297, 297, 302, 303, 315, 321, 321, 329, 329, 337, 337, 338, 338, 346, 346, 346, 347, 348, 348, 348, 356, 371, 371, 373, 377, 377, 379, 385, 393, 394, 394, 400, 400], "ζ = 1/2": [111, 121, 122, 127, 131, 135, 146, 146, 154, 161, 167, 171, 174, 180, 180, 189, 190, 204, 207, 210, 217, 232, 241, 248, 288, 290, 295, 298, 302, 304, 308, 310, 316, 319, 322, 326, 330, 331, 340, 343, 345, 346, 349, 350, 350, 352, 352, 355, 370, 370, 374, 377, 381, 384, 386, 390, 393, 396, 397, 402]}, "(0, 0, ζ)": {"ζ = 0": [0, 0, 0, 75, 75, 106, 170, 170, 180, 180, 186, 190, 190, 195, 197, 201, 201, 205, 205, 205, 215, 215, 247, 256, 272, 272, 282, 282, 301, 301, 304, 304, 320, 329, 331, 332, 332, 334, 334, 334, 337, 341, 346, 348, 352, 352, 356, 356, 369, 369, 370, 370, 382, 382, 384, 384, 401, 406, 414, 420], "ζ = 1/4*": [26, 26, 39, 68, 68, 96, 169, 176, 179, 182, 187, 188, 195, 195, 197, 200, 202, 203, 203, 206, 208, 213, 251, 258, 274, 275, 281, 281, 300, 302, 303, 305, 321, 327, 330, 331, 333, 334, 335, 336, 338, 340, 347, 348, 351, 353, 355, 356, 369, 369, 370, 370, 381, 381, 384, 385, 402, 406, 415, 420], "ζ = 1/2": [50, 50, 50, 50, 72, 72, 172, 172, 184, 184, 192, 192, 195, 195, 200, 200, 200, 200, 202, 202, 208, 208, 257, 257, 278, 278, 279, 279, 300, 300, 305, 305, 323, 323, 330, 330, 334, 334, 337, 337, 339, 339, 348, 348, 353, 353, 355, 355, 370, 370, 370, 370, 380, 380, 386, 386, 403, 403, 418, 418]}}, "density_of_states": {"bin_width_cm-1": 25, "percent_of_modes": [0, 0, 1, 2, 3, 4, 8, 11, 6, 3, 1, 6, 12, 15, 12, 10, 4]}, "mean_frequency_cm-1": 276, "mean_frequency_by_element_cm-1": {"Nb": 224, "V": 229, "S": 310}, "debye_temperature_of_the_mean_frequency_K": 529, "widest_gap_cm-1": 14, "branch_groups": [{"branches": 22, "range_cm-1": [0, 235], "kinetic_energy_percent": {"Nb": 55, "S": 29, "V": 16}}, {"branches": 2, "range_cm-1": [241, 258], "kinetic_energy_percent": {"V": 71, "S": 17, "Nb": 12}}, {"branches": 24, "range_cm-1": [272, 357], "kinetic_energy_percent": {"S": 82, "Nb": 16}}, {"branches": 12, "range_cm-1": [368, 420], "kinetic_energy_percent": {"S": 80, "Nb": 16}}], "zero_point_energy_meV_per_atom": 51.3, "vibrational_free_energy_meV_per_atom": {"50 K": 51, "100 K": 50, "200 K": 41, "298 K": 22, "600 K": -73, "1000 K": -257}, "vibrational_entropy_J_per_K_mol_atoms": {"50 K": 0.8, "100 K": 4.4, "200 K": 13.8, "298 K": 21.7, "600 K": 37.7, "1000 K": 50.1}, "isochoric_heat_capacity_J_per_K_mol_atoms": {"50 K": 2.3, "100 K": 8.8, "200 K": 17.9, "298 K": 21.3, "600 K": 24.0, "1000 K": 24.6}, "isochoric_specific_heat_at_298_K_J_per_g_K": 0.408, "mean_on_site_force_constant_N_per_m": {"Nb": 325, "V": 171, "S": 193}, "rms_displacement_along_one_axis_at_298_K_Å": {"Nb": 0.057, "V": 0.066, "S": 0.067}, "rms_displacement_along_one_axis_at_0_K_Å": {"Nb": 0.032, "V": 0.04, "S": 0.044}, "rms_displacement_by_axis_at_298_K_Å": {"Nb": {"c": 0.059, "perpendicular to c": 0.056}, "V": {"c": 0.06, "perpendicular to c": 0.069}, "S": {"c": 0.068, "perpendicular to c": 0.067}}}, "structure": {"cell": {"a": 5.8, "c": 12.218}, "sites": [["Nb", "2a", 0, 0, 0], ["Nb", "4f", "1/3", "2/3", 0.5024], ["V", "2c", "1/3", "2/3", 0.25], ["S", "12i", 0.0032, 0.3346, 0.372]], "relaxed_in": "r²SCAN", "starting_structure": "a calculated one from the Materials Project"}, "ground_state": {"method": "r²SCAN", "program": "dft", "energy_above_hull_meV_per_atom": 0, "magnetic_order": "antiferromagnetic", "kind_of_order_is_decided_in_this_method": false}, "notes_on_the_results": {"notes": ["The zone's boundary is listed only where a wave doubles the cell. The softest mode there has 57% of its kinetic energy on Nb and 37% on S, and moves the atoms mostly perpendicular to c.", "It's calculated as a metal, without LO–TO splitting, so if the real crystal has a gap, the top of each band of modes may be too low.", "The forces are those of its calculated antiferromagnetic order at 0 K.", "The remaining notes are on the crystal's structure and ground state.", "The magnetic order is undecided, since the lowest states are too close to rank with confidence.", "The ground state's bands, in r²SCAN, touch or overlap only slightly, and that functional can close a real gap."]}, "run_times": {"this_property": ["r²SCAN single point, 49 runs (spin-polarised): from 42 s (20 atoms, 400 k-points) to 5.4 min (40 atoms, 200 k-points) on 16 vCPUs (AMD EPYC), summing to 2.9 h.", "phonopy, phonon spectrum and thermal properties from given force constants (20 atoms): 2 s on 4 vCPUs (AMD EPYC).", "phonopy, phonon density of states from given force constants (20 atoms): 1 s on 4 vCPUs (AMD EPYC).", "phonopy, phonon dispersion from given force constants (20 atoms): 2 s on 4 vCPUs (AMD EPYC).", "Together these used 47 vCPU-hours."]}}